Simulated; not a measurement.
{"series": "Ions by the loss of NMe2 from SiH₄₋ₙ(NMe2)ₙ, in the gas", "what_changes": "the number of H ligands that NMe2 replaces, n", "about": "These values are gathered from the members' own records, and the series may have further members that aren't given here. A pair of members is compared in the methods that have both. The methods disagree on it if two put it in opposite orders, each by more than any stated margin, and it's otherwise too close to tell if one is within that margin. Signs are counted likewise. A percentage is null where the mean size is within the margin. Agreement between methods doesn't show that they're right.", "quantities": [{"quantity": "the threshold at 0 K of dissociative attachment, with the electron on what is lost, in eV", "methods_and_checks": ["A threshold is the least energy that an electron has to bring for the parts at rest, with no barrier or resonance calculated, and a negative one means that the step gives out energy. Single points in PySCF, in a triple-zeta basis with diffuse functions (quadruple zeta for CCSD(T)), on ωB97X-D3(BJ) structures, with a shared spin–orbit shift and, unless the value is vertical, zero-point energy. A member may never have been made. Each ion has the lowest form that any start reached. Other isomers weren't searched for, and may lie lower. Thresholds of attachment aren't checked against measurements."], "members": [{"member": "e⁻ + SiH3(NMe2) → SiH3 + NMe2⁻", "ωB97M-V": 3.37, "PBE0-D3(BJ)": 3.2, "r²SCAN-D4": 3.04, "B2GP-PLYP-D3(BJ)": 3.33, "CCSD(T)": 3.32}, {"member": "e⁻ + SiH2(NMe2)2 → SiH2(NMe2) + NMe2⁻", "ωB97M-V": 3.52, "PBE0-D3(BJ)": 3.34, "r²SCAN-D4": 3.18, "B2GP-PLYP-D3(BJ)": 3.47, "CCSD(T)": 3.5}, {"member": "e⁻ + SiH(NMe2)3 → SiH(NMe2)2 + NMe2⁻", "ωB97M-V": 3.73, "PBE0-D3(BJ)": 3.5, "r²SCAN-D4": 3.34, "B2GP-PLYP-D3(BJ)": 3.65, "CCSD(T)": 3.68}, {"member": "e⁻ + Si(NMe2)4 → Si(NMe2)3 + NMe2⁻", "ωB97M-V": 3.85, "PBE0-D3(BJ)": 3.59, "r²SCAN-D4": 3.4, "B2GP-PLYP-D3(BJ)": 3.74}], "agreement": {"margin": 0.05, "all methods": {"on_each_member's_sign": {"agree": 4, "disagree": 0}, "on_each_pair's_order": {"agree": 6, "disagree": 0}}, "PBE0-D3(BJ) against ωB97M-V": {"on_each_member's_sign": {"agree": 4, "disagree": 0}, "on_each_pair's_order": {"agree": 6, "disagree": 0}, "mean_difference": -0.21, "mean_absolute_difference_as_percent_of_the_mean_size": 5.8, "mean_absolute_difference_in_changes_between_members_as_percent_of_their_mean_size": 19.4}, "r²SCAN-D4 against ωB97M-V": {"on_each_member's_sign": {"agree": 4, "disagree": 0}, "on_each_pair's_order": {"agree": 6, "disagree": 0}, "mean_difference": -0.378, "mean_absolute_difference_as_percent_of_the_mean_size": 10.4, "mean_absolute_difference_in_changes_between_members_as_percent_of_their_mean_size": 24.8}, "B2GP-PLYP-D3(BJ) against ωB97M-V": {"on_each_member's_sign": {"agree": 4, "disagree": 0}, "on_each_pair's_order": {"agree": 6, "disagree": 0}, "mean_difference": -0.07, "mean_absolute_difference_as_percent_of_the_mean_size": 1.9, "mean_absolute_difference_in_changes_between_members_as_percent_of_their_mean_size": 14.5}, "CCSD(T) against ωB97M-V": {"on_each_member's_sign": {"agree": 3, "disagree": 0}, "on_each_pair's_order": {"agree": 3, "disagree": 0}, "mean_difference": -0.04, "mean_absolute_difference_as_percent_of_the_mean_size": 1.1, "mean_absolute_difference_in_changes_between_members_as_percent_of_their_mean_size": 8.3}}}, {"quantity": "the threshold at 0 K of dissociative ionisation, in eV", "methods_and_checks": ["A threshold is the least energy that an electron has to bring for the parts at rest, with no barrier or resonance calculated, and a negative one means that the step gives out energy. Single points in PySCF, in a triple-zeta basis with diffuse functions (quadruple zeta for CCSD(T)), on ωB97X-D3(BJ) structures, with a shared spin–orbit shift and, unless the value is vertical, zero-point energy. A member may never have been made. Each ion has the lowest form that any start reached. Other isomers weren't searched for, and may lie lower. The check that follows covers only the members that are marked as within it. On 16 measured thresholds of dissociative ionisation (of halomethanes, three hydrides and three carbonyls), ωB97M-V is off by a mean of 0.25 eV (2.1%), which passes the limit of 3% that was set beforehand, as do its trends."], "members": [{"member": "e⁻ + SiH3(NMe2) → SiH3⁺ + NMe2 + 2 e⁻", "ωB97M-V": 11.81, "PBE0-D3(BJ)": 11.82, "r²SCAN-D4": 11.78, "B2GP-PLYP-D3(BJ)": 11.81, "CCSD(T)": 11.92}, {"member": "e⁻ + SiH2(NMe2)2 → SiH2(NMe2)⁺ + NMe2 + 2 e⁻", "ωB97M-V": 10.18, "PBE0-D3(BJ)": 10.12, "r²SCAN-D4": 10.0, "B2GP-PLYP-D3(BJ)": 10.13, "CCSD(T)": 10.24}, {"member": "e⁻ + SiH(NMe2)3 → SiH(NMe2)2⁺ + NMe2 + 2 e⁻", "ωB97M-V": 9.52, "PBE0-D3(BJ)": 9.41, "r²SCAN-D4": 9.28, "B2GP-PLYP-D3(BJ)": 9.44, "CCSD(T)": 9.57}, {"member": "e⁻ + Si(NMe2)4 → Si(NMe2)3⁺ + NMe2 + 2 e⁻", "ωB97M-V": 9.09, "PBE0-D3(BJ)": 8.97, "r²SCAN-D4": 8.82, "B2GP-PLYP-D3(BJ)": 9.0}], "agreement": {"margin": 0.05, "all methods": {"on_each_member's_sign": {"agree": 4, "disagree": 0}, "on_each_pair's_order": {"agree": 6, "disagree": 0}}, "PBE0-D3(BJ) against ωB97M-V": {"on_each_member's_sign": {"agree": 4, "disagree": 0}, "on_each_pair's_order": {"agree": 6, "disagree": 0}, "mean_difference": -0.07, "mean_absolute_difference_as_percent_of_the_mean_size": 0.7, "mean_absolute_difference_in_changes_between_members_as_percent_of_their_mean_size": 5.0}, "r²SCAN-D4 against ωB97M-V": {"on_each_member's_sign": {"agree": 4, "disagree": 0}, "on_each_pair's_order": {"agree": 6, "disagree": 0}, "mean_difference": -0.18, "mean_absolute_difference_as_percent_of_the_mean_size": 1.8, "mean_absolute_difference_in_changes_between_members_as_percent_of_their_mean_size": 8.8}, "B2GP-PLYP-D3(BJ) against ωB97M-V": {"on_each_member's_sign": {"agree": 4, "disagree": 0}, "on_each_pair's_order": {"agree": 6, "disagree": 0}, "mean_difference": -0.055, "mean_absolute_difference_as_percent_of_the_mean_size": 0.5, "mean_absolute_difference_in_changes_between_members_as_percent_of_their_mean_size": 3.4}, "CCSD(T) against ωB97M-V": {"on_each_member's_sign": {"agree": 3, "disagree": 0}, "on_each_pair's_order": {"agree": 3, "disagree": 0}, "mean_difference": 0.0733, "mean_absolute_difference_as_percent_of_the_mean_size": 0.7, "mean_absolute_difference_in_changes_between_members_as_percent_of_their_mean_size": 2.6}}}, {"quantity": "the threshold at 0 K of dissociative attachment, with the electron on what remains, in eV", "methods_and_checks": ["A threshold is the least energy that an electron has to bring for the parts at rest, with no barrier or resonance calculated, and a negative one means that the step gives out energy. Single points in PySCF, in a triple-zeta basis with diffuse functions (quadruple zeta for CCSD(T)), on ωB97X-D3(BJ) structures, with a shared spin–orbit shift and, unless the value is vertical, zero-point energy. A member may never have been made. Each ion has the lowest form that any start reached. Other isomers weren't searched for, and may lie lower. Thresholds of attachment aren't checked against measurements."], "members": [{"member": "e⁻ + SiH3(NMe2) → SiH3⁻ + NMe2", "ωB97M-V": 2.39, "PBE0-D3(BJ)": 2.28, "r²SCAN-D4": 2.17, "B2GP-PLYP-D3(BJ)": 2.55, "CCSD(T)": 2.46}, {"member": "e⁻ + SiH2(NMe2)2 → SiH2(NMe2)⁻ + NMe2", "ωB97M-V": 2.82, "PBE0-D3(BJ)": 2.74, "r²SCAN-D4": 2.62, "B2GP-PLYP-D3(BJ)": 2.96, "CCSD(T)": 2.89}, {"member": "e⁻ + SiH(NMe2)3 → SiH(NMe2)2⁻ + NMe2", "ωB97M-V": 3.08, "PBE0-D3(BJ)": 2.98, "r²SCAN-D4": 2.87, "B2GP-PLYP-D3(BJ)": 3.19, "CCSD(T)": 3.13}, {"member": "e⁻ + Si(NMe2)4 → Si(NMe2)3⁻ + NMe2", "ωB97M-V": 3.18, "PBE0-D3(BJ)": 3.09, "r²SCAN-D4": 2.94, "B2GP-PLYP-D3(BJ)": 3.27}], "agreement": {"margin": 0.05, "all methods": {"on_each_member's_sign": {"agree": 4, "disagree": 0}, "on_each_pair's_order": {"agree": 6, "disagree": 0}}, "PBE0-D3(BJ) against ωB97M-V": {"on_each_member's_sign": {"agree": 4, "disagree": 0}, "on_each_pair's_order": {"agree": 6, "disagree": 0}, "mean_difference": -0.095, "mean_absolute_difference_as_percent_of_the_mean_size": 3.3, "mean_absolute_difference_in_changes_between_members_as_percent_of_their_mean_size": 3.8}, "r²SCAN-D4 against ωB97M-V": {"on_each_member's_sign": {"agree": 4, "disagree": 0}, "on_each_pair's_order": {"agree": 6, "disagree": 0}, "mean_difference": -0.218, "mean_absolute_difference_as_percent_of_the_mean_size": 7.6, "mean_absolute_difference_in_changes_between_members_as_percent_of_their_mean_size": 4.9}, "B2GP-PLYP-D3(BJ) against ωB97M-V": {"on_each_member's_sign": {"agree": 4, "disagree": 0}, "on_each_pair's_order": {"agree": 6, "disagree": 0}, "mean_difference": 0.125, "mean_absolute_difference_as_percent_of_the_mean_size": 4.4, "mean_absolute_difference_in_changes_between_members_as_percent_of_their_mean_size": 9.1}, "CCSD(T) against ωB97M-V": {"on_each_member's_sign": {"agree": 3, "disagree": 0}, "on_each_pair's_order": {"agree": 3, "disagree": 0}, "mean_difference": 0.0633, "mean_absolute_difference_as_percent_of_the_mean_size": 2.3, "mean_absolute_difference_in_changes_between_members_as_percent_of_their_mean_size": 2.9}}}]}